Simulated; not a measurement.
{"formula": "Mg3Pd3Zn2", "space_group": "Immm", "property": "plasma frequency and Fermi velocity", "method": {"name": "r²SCAN", "program": "The DFT code and BoltzTraP2 26.3.1", "known_error": "In our tests on 28 metals, its plasma frequencies missed the measured ones by 13% in the median and were mostly too high, most of all in the magnets Fe and FeSn, at 1.7 and 2.6 times the measured."}, "notes": ["BoltzTraP2 interpolated the bands from 1972 irreducible k-points. The sums over the Fermi surface are at 300 K, without spin–orbit coupling. The plasma frequency is Drude's, unscreened. All electrons are taken to have one mean free path λ, which isn't calculated. Correlations that make electrons heavier are left out."], "values": {"plasma_frequency_eV": 5.95, "rms_fermi_velocity_1e5_m_per_s": 9.14, "resistivity_times_mean_free_path_1e-16_ohm_m2": 13.3, "lowest_plasma_frequency_eV": 4.7, "highest_plasma_frequency_eV": 6.89, "resistivity_times_mean_free_path_along_best_axis_1e-16_ohm_m2": 10.2, "resistivity_times_mean_free_path_along_worst_axis_1e-16_ohm_m2": 18.8}, "structure": {"cell": {"a": 3.521, "b": 4.123, "c": 16.914}, "sites": [["Mg", "2a", 0, 0, 0], ["Mg", "4j", 0.5, 0, 0.3754], ["Pd", "2c", 0.5, 0.5, 0], ["Pd", "4j", 0.5, 0, 0.133], ["Zn", "4i", 0, 0, 0.2487]], "relaxed_in": "r²SCAN", "starting_structure": "a calculated one from the Alexandria database"}, "ground_state": {"method": "r²SCAN", "program": "dft", "energy_above_hull_meV_per_atom": 22, "magnetic_order": "none"}, "notes_on_the_results": {"notes": ["The plasma frequency is 6.89 eV along a, 6.04 along b and 4.70 along c, with a root mean square of 5.95. On their own k-mesh, these sums have 0.25 states per eV and atom at the Fermi level.", "The resistivity times λ is 10.2 × 10⁻¹⁶ Ω m² along a, 13.4 along b and 18.8 along c, with a harmonic mean of 13.3."]}, "run_times": {"this_property": ["r²SCAN single point with band energies (8 atoms, 400 k-points, bands at 120 k-points): 22 s on 4 vCPUs (AMD EPYC).", "r²SCAN single point with band energies, 7 runs (8 atoms, 400 k-points): from 8 s (bands at 278 k-points) to 28 s (bands at 986 k-points) on 16 vCPUs (AMD EPYC), summing to 1.8 min.", "BoltzTraP2, band interpolation and Boltzmann transport, 4 runs (8 atoms, 5 bands): from 12 s (120 irreducible k-points) to 32 s (1,972 irreducible k-points) on 4 vCPUs (Intel Xeon), summing to 68 s.", "Together these used 35 vCPU-minutes."]}}